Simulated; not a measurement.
{"material": "amorphous Zn₃₃Ga₃₀In₂₃Al₁₄ oxide", "nominal_atomic_percent": {"Al": 6.0, "Ga": 12.85, "In": 9.85, "O": 57.17, "Zn": 14.13}, "how_its_cells_were_made": "The learned potential PET-MAD-S 1.6 cooled 6 melts of about 99 atoms (starting temperature 3000 to 3700 K) at 65 to 82 K/ps, with its pressure corrected to DFT's, to 45% of their starting temperature, and then to 300 K in a few ps. VASP, in r²SCAN+rVV10 without spin, then relaxed each glass's atoms and volume at 0 K. Springs kept the hot anions from pairing. So fast a quench leaves more disorder than a real glass has, and the composition may really crystallise or unmix.", "cells": 6, "density": {"method": "The volume that VASP's r²SCAN+rVV10 gave after the learned potential's quench.", "known_error": "It was 4% from the measured density (root mean square) in 45 oxide glasses and dense films.", "g_per_cm3": 5.36}, "thermal_conductivity": {"method": "Calculated by the harmonic theory of Allen and Feldman, in r²SCAN+rVV10 without spin, by our plane-wave PAW DFT code. That relaxed each cell's atoms again at its volume, to 0.003 eV/Å, and found its force constants by perturbation theory, at 500 eV and Γ. They were interpolated to 4×4×4 wavevectors, with the long-ranged forces of the Born charges. A mode's diffusivity sums its couplings to the others by the heat flux, and we gave that sum's delta function a Gaussian's standard deviation of 1 to 1.1 meV, which is four spacings of the lower half of the modes. The modes have Bose–Einstein statistics, and the structure is frozen at every temperature. Anharmonicity, the long free paths of sound waves, any electrons' heat and a film's interfaces are left out.", "known_error": "It usually reads low, and it failed its check on films. For about 55 bulk oxide glasses at room temperature, it gave a median 0.8 of the measured value, and 0.65 to 1.1 for eight in ten. About a quarter of those were measured as diffusivities, which we multiplied by our own heat capacities. For 19 oxide and nitride films the median was 0.8 too, but that range was 0.5 to 1.6, and it predicted the changes between one laboratory's films no better than assuming none. In–Zn and In–Ga–Zn oxides read 0.45 to 0.75, and no oxide of Hf or Zr could be checked. Other temperatures are nearly unchecked, and the cold values can be much lower still, as Si₃N₄'s was at 100 K.", "numerical_tests": "In tests on three to fourteen oxide cells each, other k-points, a higher cutoff or HSE06 moved the value at 300 K by under 2%. Twice the atoms moved Al₂O₃'s by 2%, and SiO₂'s by −1 ± 8%. VASP's force constants, with our own sum, agreed within 3% in two cells.", "at_300_k_w_per_m_k": 0.746, "its_standard_error_over_the_cells": 0.01, "by_cell_at_300_k_w_per_m_k": {"1": 0.783, "2": 0.691, "3": 0.723, "4": 0.757, "5": 0.773, "6": 0.746}, "thermal_diffusivity_at_300_k_mm2_per_s": 0.296, "by_temperature_w_per_m_k": {"100 K": 0.432, "150 K": 0.56, "200 K": 0.645, "250 K": 0.704, "300 K": 0.746, "400 K": 0.797, "500 K": 0.826, "600 K": 0.843}}, "minimum_thermal_conductivity": {"method": "Cahill and Pohl's formula, for comparison, with the speeds of sound from Voigt's averages of VASP's r²SCAN+rVV10 elastic constants. For those a learned potential proposed how the ions follow a strain.", "known_error": "For about 75 oxides and nitrides, the value at 300 K was a median 1.0 times the measured one, and 0.7 to 1.6 for eight in ten. Such cells' Young's moduli average about a fifth under the measured ones, so the speeds are probably a tenth low.", "longitudinal_and_transverse_speeds_km_per_s": [5.22, 2.63], "at_300_k_w_per_m_k": 0.96, "at_high_temperature_w_per_m_k": 1.1}, "thermodynamics": {"method": "Our harmonic sums over the same r²SCAN+rVV10 modes of our DFT code, at constant volume.", "known_error": "They weren't checked against measurements. They leave out anharmonicity, expansion, the glass transition and the configurational entropy.", "heat_capacity_j_per_g_k": {"100 K": 0.208, "150 K": 0.301, "200 K": 0.374, "250 K": 0.429, "300 K": 0.47, "400 K": 0.523, "500 K": 0.553, "600 K": 0.572}, "vibrational_entropy_at_300_k_j_per_k_and_mole_of_atoms": 20.7, "zero_point_energy_mev_per_atom": 67.5}, "vibrations": {"method": "Our sums over the same harmonic r²SCAN+rVV10 modes and Allen–Feldman diffusivities of our DFT code, with the cells pooled. A participation ratio is 1 where all atoms share a mode's energy equally.", "known_error": "They weren't checked against measurements. In four cells of various glasses, VASP's wavenumbers agreed within about 5 cm⁻¹ (root mean square). So small a cell describes the lowest band poorly, and overstates a localised mode's participation ratio.", "columns": ["per cent of the modes", "their mean diffusivity in mm²/s", "per cent of the conductivity at 300 K", "their mean participation ratio at Γ", "per cent of the infrared intensity at Γ, by the Born charges of every cell"], "by_wavenumber_per_cm": {"0 to 50": [1.6, 0.873, 6.2, 0.19, 0.2], "50 to 100": [8.8, 0.451, 17.5, 0.28, 1.1], "100 to 150": [11.5, 0.401, 20.0, 0.33, 2.0], "150 to 200": [9.9, 0.372, 15.4, 0.39, 3.6], "200 to 250": [8.4, 0.299, 10.1, 0.4, 4.4], "250 to 300": [7.3, 0.23, 6.5, 0.38, 5.1], "300 to 350": [6.3, 0.189, 4.4, 0.33, 6.4], "350 to 400": [5.7, 0.185, 3.6, 0.28, 8.0], "400 to 450": [5.3, 0.196, 3.3, 0.25, 9.3], "450 to 500": [5.2, 0.188, 2.9, 0.22, 11.6], "500 to 550": [5.3, 0.184, 2.6, 0.2, 10.3], "550 to 600": [5.5, 0.179, 2.4, 0.21, 8.8], "600 to 650": [5.2, 0.178, 2.0, 0.2, 8.7], "650 to 700": [4.8, 0.158, 1.5, 0.16, 6.6], "700 to 750": [3.5, 0.112, 0.7, 0.11, 4.2], "750 to 800": [3.1, 0.107, 0.5, 0.08, 4.5], "800 to 850": [1.5, 0.094, 0.2, 0.06, 3.1], "850 to 900": [0.7, 0.056, 0.1, 0.03, 1.5], "900 to 950": [0.1, 0.038, 0.0, 0.04, 0.3], "950 to 1000": [0.1, 0.017, 0.0, 0.02, 0.3]}}, "dielectric_response": {"method": "Perturbation theory in r²SCAN+rVV10 by our DFT code, on a shifted 2×2×2 mesh, with the ions' part from the harmonic modes at Γ. One soft mode can dominate that part in a cell, so these are medians over every cell.", "known_error": "These weren't themselves checked against measurements. In 356 oxide cells both constants were a median 2% above those of a method in VASP, whose static constant erred by about 25% against measured oxides. That one was 1.6 to 1.8 times too high for five of nine films with much La or Zr, and only 0.4 to 0.6 of the four highest measured constants, those of Nb₂O₅, SrTa₂O₆, LaLuO₃ and a bismuth borate.", "electronic_dielectric_constant": 3.76, "static_dielectric_constant": 12.2, "mean_born_charges_e": {"Al": 2.73, "Ga": 2.83, "In": 3.17, "O": -2.0, "Zn": 2.12}}, "run_times": ["r²SCAN+rVV10 relaxation, perturbation theory with a field and Allen–Feldman sums in our DFT code, 6 runs (98 to 103 atoms): 492 to 634 s each on 16 vCPUs (AMD EPYC)."]}